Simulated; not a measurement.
{"formula": "MgPt2Zn6", "space_group": "C2/m", "property": "orbital make-up of the electronic states", "method": {"name": "r²SCAN, with Löwdin's projections of the states", "program": "our DFT code", "known_error": "In our tests on 61 crystals, our DFT code and VASP agreed within 0.05 eV on a centre and 1 point on a share nine times in ten, but another choice of orbitals often changes a share by 10 to 60% of itself, and typically moves a centre by 0.1 eV, or by 0.3 for an early metal's d and 0.7 for a metal's p."}, "notes": ["Our DFT code projects the states on free atoms' orbitals, made orthogonal by Löwdin's method, and our own script averages over energy, so counts and shares are approximate.", "A shell's centre is the mean energy of the middle 80% of its filled states, over all its element's atoms, and its marks are the means around their 10% and 90% points. Its count includes its share of the bonds, so a formally empty shell has one too.", "In our tests against measurement (in arXiv:1505.05245 and arXiv:2007.11150), r²SCAN put the d states of Zn and Cd 1.6 to 3.2 eV too high.", "Energies are from the Fermi level, and states are counted down to −12 eV, or −17 for Zn 3d. A shell may have gaps between its marks, so its centre is a mean and needn't be a level. Weight in a distant band can pull a mark far out, and the centre too.", "Densities of states are of both spins, and are converged to about 5%, except beside narrow peaks and in dips. Those at the Fermi level are averaged over about 0.1 eV, so beside a steep edge they take in its tail.", "These states are calculated without spin–orbit coupling, which would split Pt 5d."], "caution": "Some of these results are doubtful; see the notes after them.", "structure": {"cell": {"a": 8.737, "b": 3.787, "c": 8.244, "beta": 70.78}, "sites": [["Mg", "2a", 0, 0, 0], ["Pt", "4i", 0.3284, 0, 0.2252], ["Zn", "4i", -0.0021, 0, 0.3375], ["Zn", "4i", 0.3353, 0, 0.8828], ["Zn", "4i", 0.3322, 0, 0.5539]], "relaxed_in": "r²SCAN", "starting_structure": "a calculated one from the Alexandria database"}, "values": {"filled_shells": {"Pt 5d": {"electrons_per_atom": 9.4, "centre_eV": -3.68, "lower_mark_eV": -5.9, "upper_mark_eV": -2.2}, "Zn 3d": {"electrons_per_atom": 10.0, "centre_eV": -7.81, "lower_mark_eV": -8.4, "upper_mark_eV": -7.2}}, "states_at_the_fermi_level_per_eV_per_atom": 0.22, "mean_states_per_eV_per_atom_in_ranges_from_the_fermi_level": {"−1.5 to 0 eV": 0.28, "−0.3 to 0 eV": 0.23, "0 to 0.3 eV": 0.21, "0 to 1.5 eV": 0.22}, "shares_at_the_fermi_level_percent": {"Pt 5d": 14, "Zn 3d": 2, "the rest": 85}, "states_at_the_fermi_level_per_eV_per_atom_of_its_element": {"Pt 5d": 0.13, "Zn 3d": 0.005}}, "ground_state": {"method": "r²SCAN", "program": "our DFT code", "energy_above_hull_meV_per_atom": 32, "magnetic_order": "none"}, "notes_on_the_results": {"notes": ["Within 1.5 eV of the Fermi level the density of states, per eV and atom and averaged over about 0.1 eV, is highest (0.32) at −1.30 eV. Within 1.5 eV of the Fermi level it is lowest (0.19) at the upper end of that range.", "The rest of the states lies in shells that aren't named, such as most elements' outer s, or in no orbital, as between the atoms. At the Fermi level it is so large that the named shells are a poor description. Most metals' empty p shells aren't projected on, so their neighbours' counts and shares take in part of that weight.", "The remaining notes are on the crystal's structure and ground state.", "The crystal's relaxation moved far from the starting structure."]}, "run_times": {"this_property": ["Our DFT code, r²SCAN single point with density of states (9 atoms, 10×10×10 k-mesh, 19×19×19 k-mesh for the density of states): 65 s on 16 vCPUs (AMD EPYC)."]}}